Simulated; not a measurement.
{"formula": "YbHgF4", "space_group": "P4/mmm", "property": "band gap", "method": {"name": "HSE06, without phonons or spin–orbit coupling", "program": "dft", "known_error": "In our tests HSE06 left no gap in two magnets that are measured to have one of about 1 eV or more."}, "notes": ["The calculation keeps the crystal's symmetry, so it could miss a gap that needs orbitals or charges to order, or atoms to pair.", "The remaining notes are on the crystal's structure and ground state.", "r²SCAN binds trivalent Yb too weakly, by about 0.6 eV for each Yb atom beyond its usual error, and divalent YbCl₂ by 0.4, in our tests against measurement. It also puts Yb's filled 4f levels too high, which narrows the gap of a compound of divalent Yb or closes it.", "r²SCAN can give a metal moments that are too large, or that the real one lacks, and can choose the wrong order."], "caution": "Some of these results are doubtful; see the notes after them.", "values": {"band_gap_eV": 0.0, "sizes_of_the_largest_moments_within_atomic_spheres_μB": {"Yb": 0.98}}, "structure": {"cell": {"a": 3.826, "c": 6.004}, "sites": [["Yb", "1a", 0, 0, 0], ["Hg", "1d", 0.5, 0.5, 0.5], ["F", "4i", 0, 0.5, 0.2122]], "relaxed_in": "r²SCAN", "starting_structure": "a calculated one from the Open Quantum Materials Database"}, "ground_state": {"method": "r²SCAN", "program": "dft", "energy_above_hull_meV_per_atom": 185, "band_gap_eV": 0.0, "band_gap_with_spin_orbit_eV": 0.0, "magnetic_order": "ferromagnetic", "kind_of_order_is_decided_in_this_method": false}, "notes_on_the_results": {"notes": ["Neither spin has a gap at the Fermi level in HSE06.", "HSE06's run for the gap ends with other moments than the ground state's: the net moment per formula unit goes from 0.70 to 1.12 μB.", "The remaining notes are on the crystal's structure and ground state.", "The magnetic order is undecided, since the lowest states are too close to rank with confidence.", "With an open 4f shell on Yb, the crystal may really have a gap: in our tests r²SCAN left none in NaYbS₂, to which HSE06 gave 2.2 eV."]}, "run_times": {"this_property": ["HSE06 single point with band energies (6 atoms, 245 k-points, bands at 9 k-points, spin-polarised): 6.5 min on 16 vCPUs (AMD EPYC)."]}}